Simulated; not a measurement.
{"formula": "BeSnAs2", "space_group": "I-42d", "property": "point defect", "of": {"defect": "Sb on Sn's site"}, "method": {"name": "r²SCAN supercell at one k-point, searched from several starting structures in PBEsol, corrected for its size, and set against HSE06's band edges", "program": "VASP 6.6.1, with our DFT code for the band edges and the permittivity, and pydefect 0.10.1 for the correction", "known_error": "Twenty donors' levels were 0.15 eV from measured ones on average, but the seven deeper than 0.1 eV were 0.4 off and the worst 1.4; formation energies were 0.5 eV off for Schottky and Frenkel pairs, nearly all in halides, and a like calculation of neutral oxygen vacancies was 0.8 eV off."}, "notes": ["Charges from +1 to −1 were calculated, in a supercell of 48 atoms whose images lie 10.5 Å apart. There, at one mean-value k-point, away from Γ, VASP relaxed seven defect structures with PBEsol, and then, with r²SCAN, the best at each charge that the defect held. A relaxation stops, often at its first step in the second functional, once it is predicted to gain under 4 meV more in the first or 8 meV in the second, and that gain is counted. One that runs out of steps may have up to 50 meV left. The size correction (after Kumagai and Oba) uses a static permittivity of 13.2 to 13.3 by axis.", "Only the nearest neighbours are listed, so longer bonds may be left out.", "The remaining notes are on the crystal's structure and ground state.", "With spin–orbit coupling a gap in r²SCAN is usually too narrow, so it needn't be nearer the real one than the gap without."], "caution": "Some of these results are doubtful; see the notes after them.", "values": {"host_band_gap_eV": 1.33, "stable_charges": [1, 0, -1], "transition_levels": [{"charges": "+1/0", "above_valence_band_eV": 0.9, "below_conduction_band_eV": 0.43}, {"charges": "0/-1", "above_valence_band_eV": 1.16, "below_conduction_band_eV": 0.17}], "formation_energy_with_fermi_level_at_valence_band_top_eV": {"+1": 0.17, "0": 1.07, "-1": 2.23}, "formation_energy_with_fermi_level_in_mid_gap_eV": 0.83, "growth_for_these_energies": {"favours_the_defect": "most", "chemical_potentials_from_elements_at_0_K_eV": {"Sb": 0.0, "Sn": -0.29}, "in_equilibrium_with": ["elemental Sb", "solid BeAs₂ (structure by analogy)"]}, "unpaired_electrons": {"+1": 0, "0": 1, "-1": 0}}, "structure": {"cell": {"a": 5.613, "c": 11.295}, "sites": [["Be", "4a", 0, 0, 0], ["Sn", "4b", 0, 0, 0.5], ["As", "8d", 0.1974, 0.25, 0.125]], "relaxed_in": "r²SCAN", "starting_structure": "a calculated one from the Materials Project"}, "ground_state": {"method": "r²SCAN", "program": "our DFT code", "energy_above_hull_meV_per_atom": 0, "magnetic_order": "none"}, "notes_on_the_results": {"notes": ["Aligned by the mean electrostatic potential, HSE06's valence-band top lies 0.19 eV below r²SCAN's, and its conduction-band bottom 0.16 eV above r²SCAN's, whose gap is 0.98 eV with the supercell's settings. These values leave out spin–orbit coupling, which narrows the ground state's gap by 0.11 eV. Unless it is said below, a deep level stays put while those edges move, so its depth changes by that edge's shift.", "At a charge of 0 and −1 the electron has a wide orbital made of the band's own states, so that electron's energy is counted from the conduction-band bottom, and moves with it from r²SCAN to HSE06.", "At a charge of +1, it has 4 As at 2.63 Å, where Sn had 4 As at 2.62 Å. At a charge of 0, with one unpaired electron and 61% of the atoms' spin on four As and one Sb, it has 4 As at 2.68 Å, where Sn had 4 As at 2.62 Å. At a charge of −1, it has 4 As at 2.72 Å, where Sn had 4 As at 2.62 Å.", "The following capture's numbers are only for information, and aren't settled, since a carrier has a wide orbital, which so small a cell confines. At a charge of 0 the defect can capture a hole from the valence-band top, which frees 0.90 eV. The atoms then move, by 1.3 amu^½ Å in mass-weighted distance, and give 0.10 eV to phonons, so the emission peaks at 0.81 eV. Of that relaxation, 0.02 eV is the correction for the cell's size, mostly for the ions' polarisation beyond it. The motion and its forces are only those within the cell. They relax too little within the cell for the phonons' energy to be told from noise, but by a classical estimate the band is 0.17 eV wide at half its height at 300 K. As it came, that energy is 28 meV, for a Huang–Rhys factor of 3.4, which is only for information. The two states' parabolas cross 1.7 eV up, which is the classical barrier to capture without light. Any error in HSE06's gap passes into these energies.", "At a charge of −1 the extra electrons spread widely from each of the search's usual starting structures that settled in PBEsol, whose conduction band lies too low. So three distorted starting structures were relaxed again at a k-point where that band lies 0.56 eV higher. The lowest structure that kept those electrons localised gave no such state back at the usual k-point, with its atoms held. A DX centre isn't ruled out.", "The remaining notes are on the crystal's structure and ground state.", "At its size, the gap in r²SCAN is typically 20 to 40% too narrow, by our tests, and can be under half the real one."]}, "run_times": {"this_property": ["Our DFT code, r²SCAN single point (8 atoms, 75 k-points): 9 s on 4 vCPUs (Intel Xeon Platinum 8375C).", "Our DFT code, HSE06 single point with band energies, 2 runs (8 atoms, 75 k-points, bands at 1 k-point): 29 s each on 16 vCPUs.", "Our DFT code, r²SCAN single point with band energies (8 atoms, 5×5×5 k-mesh, bands at 4 k-points): 6 s on 4 vCPUs (AMD EPYC).", "Our DFT code, r²SCAN DFPT Γ-point phonons, permittivity and Born charges with their ground state (8 atoms, 147 k-points, 8×8×8 k-mesh for the density and further k-points of its own for the field's response): 5.8 min on 4 vCPUs (Intel Xeon Platinum 8375C).", "pydefect, finite-size charge corrections, 10 runs: 1 to 3 s each on 4 vCPUs (AMD EPYC), summing to 20 s.", "Its runs, timed or not, include those on the perfect crystal, and any on an element, but not those behind its hull of competing phases."]}}